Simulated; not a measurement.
{"formula": "Y2ScAgN", "space_group": "P4/mmm", "property": "optical response and colour of a metal", "method": {"name": "r²SCAN", "program": "dft", "known_error": "In our tests on 21 metals, its reflectance near 633 nm missed the measured one by 4 percentage points in the median, but by 19 to 28 in copper, TiN and AuAl₂, and in an earlier test by 38 in VN."}, "notes": ["The spectrum is that of independent particles, without local fields or spin–orbit coupling. The free electrons' damping isn't calculated, but taken as 0.1 eV. The transitions between bands are smeared by 0.1 eV, and their lifetimes, which would smooth peaks and dips, are left out.", "A reflectance is a flat surface's at normal incidence, and the colour is that of its mirror reflection in daylight. They and ε are means over polarisations. The film is free-standing and has that mean ε, and the sunlight is AM1.5G. The sphere is far smaller than the wavelength, and a value for a range is a mean over photon energy. The dip is the lowest clear local minimum from 390 to 750 nm, and its place is only rough.", "r²SCAN puts the filled d bands of Ag too high, so any transitions from them begin too low, in a true metal by some tenths of an eV.", "The lowest plasmon is taken as the first energy at which ε₁ rises through zero with an ε₂ under 2, or under 5 if that zero is sharp. The strongest peak of energy loss can lie far higher. Over 8 eV ε₁ often grazes zero, so the plasmon can be many eV wide, and another zero could have counted. Its energy hasn't been tested against measurement."], "values": {"unscreened_plasma_energy_of_free_electrons_eV": 2.56, "least_unscreened_plasma_energy_over_polarisations_eV": 2.05, "polarisation_of_plasmon_and_onset": "along c", "lowest_plasmon_eV": 8.23, "interband_onset_eV": null, "reflectance_percent": {"450 nm": 38, "550 nm": 43, "633 nm": 34, "650 nm": 33}, "permittivity_at_633_nm": {"ε1": 6.3, "ε2": 8.9}, "dip_in_reflectance": {"wavelength_nm": 660, "reflectance_percent": 33}, "interband_ε2": {"0.5 eV": 27, "0.75 eV": 22, "1 eV": 19, "1.25 eV": 17, "1.5 eV": 13, "2 eV": 9.3, "3 eV": 8.2, "5 eV": 5.5}, "colour_CIELAB": {"L*": 71, "a*": -10, "b*": 2, "C*": 11}, "sunlight_absorbed_by_an_opaque_piece_percent": 56, "daylight_through_a_10_nm_film_percent": 34, "width_of_hyperbolic_range_eV": 0.0, "absorption_of_a_small_sphere_in_water_um2_per_um3": {"400 to 700 nm": 18, "700 to 1350 nm": 8.9}, "mean_interband_ε2_from_800_to_2500_nm": 19}, "structure": {"cell": {"a": 4.883, "c": 4.275}, "sites": [["Y", "2e", 0, 0.5, 0.5], ["Sc", "1a", 0, 0, 0], ["Ag", "1c", 0.5, 0.5, 0], ["N", "1b", 0, 0, 0.5]], "relaxed_in": "r²SCAN", "starting_structure": "a calculated one from the Alexandria database"}, "ground_state": {"method": "r²SCAN", "program": "dft", "energy_above_hull_meV_per_atom": 74, "magnetic_order": "none"}, "notes_on_the_results": {"notes": ["The free electrons' plasma energy is 2.56 eV (2.1 across c and 3.3 along c). The plasmon is given for light polarised along c, where the crystal conducts best. That polarisation's ε₁ first rises through zero at 1.44 eV, but with an ε₂ of 10 that is too damped to count as a plasmon. The lowest zero that is sharp, or has little loss, is the plasmon at 8.23 eV.", "Up to 8 eV, the mean ε₂ of the transitions between bands has local peaks of 15 at 2.4 eV and 7.7 at 5.6 eV. For light polarised along c, the ε₂ of the transitions between bands is already over 1 at 0.3 eV, the lowest energy that is looked at, so no onset is given. A clear window, in which it stays under 1 just above the plasmon, is looked for only where the plasmon lies under 5 eV.", "Between 0.5 and 5 eV, a small sphere of it in water absorbs with its most prominent peak at 4.41 eV, where its cross-section for each volume is 63 μm² per μm³ and ε is −0.48 + 4.6i for the polarisation that absorbs most. The sphere's plasmon needs ε₁ near −3.5 and a small ε₂.", "From 0.37 eV to 1.44 eV, ε₁ is negative for one polarisation and positive for another, and that is the widest of several such stretches. But to count as hyperbolic it has to be larger in size than ε₂ in both, and no such range is 0.05 eV wide. Within that stretch it comes nearest at 0.86 eV, where ε is 6.8 + 22i across c and −6.4 + 20i along c."]}, "run_times": {"this_property": ["r²SCAN single point with independent-particle optics (5 atoms, 588 k-points, 294-point k-mesh for the optics, 75 bands, k·p interpolation between the k-points): 24 s on 4 vCPUs (AMD EPYC)."]}}